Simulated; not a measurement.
{"formula": "LaY3O6", "space_group": "Ia-3", "property": "pair of antisites", "of": {"defect": "La and Y on each other's sites", "charge": 0}, "method": {"name": "r²SCAN supercell, relaxed in a fixed cell", "program": "dft", "known_error": "It wasn't checked against measurement; in seven tests a larger cell changed it by up to 0.34 eV, and may change it by more where the two atoms aren't neighbours or leave their sites."}, "notes": ["Two nearby atoms of unlike elements, from among La and Y, were exchanged in a supercell of 80 atoms that repeats every 10.8 Å, and all atoms were relaxed in the fixed cell.", "Only the neutral defect was calculated, though in a crystal with a gap a charged one may cost less.", "The remaining notes are on the crystal's structure and ground state.", "The gap in r²SCAN is typically 20 to 30% too narrow, by our tests."], "caution": "Some of these results are doubtful; see the notes after them.", "values": {"energy_to_exchange_two_nearby_atoms_eV": -0.14}, "structure": {"cell": {"a": 10.801}, "sites": [["La", "8a", 0, 0, 0], ["Y", "24d", 0.2787, 0, 0.25], ["O", "48e", 0.1046, 0.1466, 0.6312]], "relaxed_in": "r²SCAN", "starting_structure": "an ordered model of a disordered alloy, made by putting other elements into a structure from the Materials Project or the Crystallography Open Database and relaxing it with the learned potential PET-OMat"}, "ground_state": {"method": "r²SCAN", "program": "dft", "energy_above_hull_meV_per_atom": 26, "magnetic_order": "none"}, "notes_on_the_results": {"notes": ["The cheapest pair is La–Y (4.04 Å), whose exchange takes −0.14 eV. Since that is below zero, the crystal is lower with some atoms exchanged than in this order.", "The mean distance to the atoms that were nearest to each site goes from 2.41 to 2.29 Å with Y on La's site (6 O) and from 2.30 to 2.41 Å with La on Y's site (6 O, which end at 2.35 to 2.52 Å).", "The crystal's gap in r²SCAN is 4.53 eV, and the swap leaves no level deep in it, and no free electrons or holes.", "A learned potential (PET-OMat) gave DFT its first guesses, and found no other low minimum by pushing the atoms around this pair, leaving aside any in which it goes back. Also relaxed: La–Y (3.61 Å), 0.01 eV higher."]}, "run_times": {"this_property": ["The learned potential PET-OMat, relaxations of a supercell with an antisite pair (80 atoms, 2 defect positions): 35 s on 16 vCPUs (AMD EPYC).", "r²SCAN relaxation in a fixed cell, 3 runs (80 atoms, 4 k-points, 4 steps): 23 to 27 s each on 16 vCPUs (AMD EPYC), summing to 74 s.", "r²SCAN single point, 6 runs (80 atoms): from 22 s (4 k-points, spin-polarised) to 94 s (3×3×3 k-mesh) on 16 vCPUs (AMD EPYC), summing to 4.4 min.", "r²SCAN single point, 2 runs (40 atoms): 14 s (2×2×2 k-mesh) and 26 s (54 k-points) on 4 vCPUs (AMD EPYC).", "Together these used 1.7 vCPU-hours.", "Its runs, timed or not, include those on the perfect crystal."]}}